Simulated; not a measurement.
{"formula": "SrIn6Sn5", "space_group": "Immm", "property": "relaxed structure and formation energy", "method": {"name": "r²SCAN", "program": "dft", "known_error": "On alloys and other crystals with few anions or none in our tests, it missed measured formation enthalpies by 0.05 eV per atom and volumes by 1.5% on average. Its competing phases and elements may have used any of our builds. Put on one zero, their energies agreed within 0.13 meV per atom in nine of ten, but about one magnetic run in fifty ended in another state."}, "notes": ["The values with spin–orbit coupling rest on a further run, with no atom moved. All the others leave it out.", "The hull is built from a list of measured and predicted phases of these elements, in the same method. Most of those were relaxed by a learned potential and then loosely by DFT, which in a few left the potential's cell as it was.", "The states at the Fermi level are averaged over about 0.1 eV.", "A label such as In1 counts that element's sites, in the structure's order.", "The formation energy is relative to fcc Sr (ferromagnetic in r²SCAN, unlike the real metal; the moments lower that metal by about 8 meV per Sr atom), tetragonal In and grey Sn.", "Our list of phases has no other structure of this formula, so none was compared.", "r²SCAN puts grey tin, the reference for Sn, about 0.1 eV per atom too far below white tin, the metal (against the real difference in Mehl et al., arXiv:2010.07168). So a metal's formation energy can be about 0.1 eV too high for each Sn atom, as our fit to measured intermetallics also finds, with a wide scatter. That changes its energy above the hull only where elemental Sn is a competing phase."], "structure": {"cell": {"a": 4.387, "b": 10.287, "c": 14.745}, "sites": [["Sr", "2a", 0, 0, 0], ["In", "4h", 0, 0.2321, 0.5], ["In", "8l", 0, 0.2477, 0.1691], ["Sn", "2d", 0.5, 0, 0.5], ["Sn", "4i", 0, 0, 0.3432], ["Sn", "4j", 0.5, 0, 0.1914]], "relaxed_in": "r²SCAN", "before_relaxation": {"source": "a calculated one from the Alexandria database", "space_group": "Immm", "cell": {"a": 4.72, "b": 9.921, "c": 14.424}, "sites": [["Sr", "2a", 0, 0, 0], ["In", "4h", 0, 0.2372, 0.5], ["In", "8l", 0, 0.2519, 0.1691], ["Sn", "2d", 0.5, 0, 0.5], ["Sn", "4i", 0, 0, 0.3375], ["Sn", "4j", 0.5, 0, 0.182]]}}, "values": {"formation_energy_eV_per_atom": -0.056, "energy_above_hull_meV_per_atom": 117, "cohesive_energy_eV_per_atom": 2.76, "band_gap_eV": 0.0, "states_at_fermi_level_per_eV_per_atom": 0.51, "unenhanced_sommerfeld_coefficient_mJ_per_K2_per_mol_of_atoms": 1.2, "density_g_per_cm3": 6.84, "volume_Å3_per_atom": 27.73, "magnetic_order": "none", "formation_energy_with_spin_orbit_eV_per_atom": -0.056, "band_gap_with_spin_orbit_eV": 0.0, "states_at_fermi_level_with_spin_orbit_per_eV_per_atom": 0.5, "dimensions_of_bonding": 3, "is_polar": false, "nearest_neighbours_Å": {"Sn–Sn": 3.13, "In–In": 3.24, "In–Sn": 3.24, "Sr–In": 3.52}, "neighbours": {"Sr": "8 In (4 at 3.52 and 4 at 3.56 Å) and 4 Sn at 3.57 Å [cuboctahedron]", "In1": "4 Sn (2 at 3.24 and 2 at 3.32 Å), 4 In at 3.33 Å and 2 Sr at 3.52 Å", "In2": "4 In (2 at 3.24 and 2 at 3.33 Å), 7 Sn at 3.31 to 3.62 Å and 1 Sr at 3.56 Å [cuboctahedron]", "Sn1": "4 Sn at 3.19 Å and 8 In (4 at 3.24 and 4 at 3.60 Å) [cuboctahedron]", "Sn2": "4 Sn (2 at 3.13 and 2 at 3.19 Å) and 8 In (2 at 3.32, 4 at 3.40 and 2 at 3.62 Å) [cuboctahedron]", "Sn3": "2 Sn at 3.13 Å, 6 In (2 at 3.31 and 4 at 3.38 Å) and 2 Sr at 3.57 Å"}, "lowest_mixture_of_other_formulas": [{"formula": "SrIn6", "space_group": "P4/nbm", "share_of_atoms": 0.583, "formation_energy_eV_per_atom": -0.297, "structure_is_from": "Alexandria"}, {"formula": "Sn", "share_of_atoms": 0.417}], "energy_above_that_mixture_meV_per_atom": 117}, "notes_on_the_results": {"notes": ["DFT reaches this structure both by itself and after a learned potential has taken the relaxation's first steps. No distortion of lower symmetry was looked for, except any that an order of spins or orbitals brings, so the crystal may be unstable against one.", "No lower state came from starting with parallel or opposed spins."]}, "run_times": {"relaxation_and_ground_state": ["The learned potential PET-MAD, first guess at the structure, which DFT may not use (12 atoms): 16 s on 4 vCPUs (AMD EPYC).", "r²SCAN single point, 3 runs (12 atoms): from 13 s (128 k-points, light settings) to 23 s (45 k-points, spin-polarised) on 4 vCPUs (AMD EPYC), summing to 58 s.", "r²SCAN single point, 8 runs: from 9 s (12 atoms, 128 k-points, spin-polarised, light settings) to 18 s (24 atoms, 64 k-points, spin-polarised, light settings) on 16 vCPUs (AMD EPYC), summing to 1.7 min.", "r²SCAN relaxation, 4 runs (12 atoms): from 9 s (135 k-points, 2 steps) to 26 s (135 k-points, 11 steps) on 16 vCPUs (AMD EPYC), summing to 79 s.", "r²SCAN relaxation (12 atoms, 48 k-points, 8 steps): 30 s on 4 vCPUs (AMD EPYC).", "r²SCAN single point with band energies (12 atoms, 135 k-points, bands at 148 k-points): 20 s on 16 vCPUs (AMD EPYC).", "r²SCAN single point with density of states (12 atoms, 81 k-points, 648-point k-mesh for the density of states): 18 s on 16 vCPUs (AMD EPYC).", "r²SCAN+SOC single point with density of states (12 atoms, 81 k-points, 648-point k-mesh for the density of states): 47 s on 16 vCPUs (AMD EPYC).", "Together these used 78 vCPU-minutes."]}}